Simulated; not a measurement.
{"material": "ScPd₃ on InP(001)", "family": "metallic compounds on III–V and II–VI semiconductors", "design": {"semiconductor": "InP", "face": "(001)", "contact": "ScPd3"}, "name": "ScPd₃ on InP(001)", "semiconductor": "InP", "semiconductor_face": "(001)", "contact": "ScPd3", "contact_structure": "relaxed from COD 1523568", "contact_space_group": "Pm-3m", "spin": "none, so any magnetic order is left out", "terminating_element": null, "segregated_element": null, "method": "Periodic cells of alternating semiconductor and contact, each with two interfaces and its own orientation of the contact, which takes the strain. The learned potential PET-MAD chose each cell's endings and arrangement. Our DFT code then relaxed all but the semiconductor's middle in r²SCAN (PAW, 480 eV). A barrier joins r²SCAN's Fermi level to the bulk's HSE06 band edges through the electrostatic potential in that middle, with spin–orbit coupling in the valence edge. It and the interface energy are means of the cell's two interfaces. The interface energy is against the bulk semiconductor and the strained contact, whose strain energy is the learned potential's, at the chemical potentials given, which are in the middle of any range that is left free, and against the pure element for any added atoms. That with no reservoir has each cell at the potentials that favour it least, of those that the two crystals allow. A relaxation has settled once its forces are under 0.12 eV/Å and the next step promises under 0.03 eV, or once they are under 0.35 eV/Å and two steps have gained under 0.03 eV.", "check_against_measurements": {"summary": "This method failed its comparison with measurements on such contacts. Against 47 published barriers of cleanly laid contacts on III–V crystals, nearly all pure metals and two on an antimony-covered face, it was 0.30 eV off (root mean square), and 0.19 eV too low on average. The difference between two contacts on one crystal was 0.22 eV off, which is worse than the 0.17 eV of predicting none, though the difference between two semiconductors under one metal did beat that. These compounds, the ordered alloys and interface energies are unchecked. So these values are this method's, and aren't known to be a real contact's.", "properties": {}}, "notes": ["every interface is clean and at 0 K; the search lets the outer 3 to 4 Å of each crystal mix, which for a reactive metal can take up most or all of the contact, as that may be only 11 Å thick", "the search is short and can miss the lowest arrangement, and the barriers have no image lowering or band bending", "the k-mesh is shifted to leave out the zone's centre, so states at a band's very edge aren't sampled; a negative barrier means that the Fermi level lies in the band, and its size is rough", "VASP supplied the band edges' small steps from the k-mesh to the true extrema, and the spin–orbit shift"], "caution": "Some of these results are doubtful; see the notes after them.", "electron_barrier_eV": 0.25, "hole_barrier_eV": 1.08, "hse06_band_gap_eV": 1.34, "interface_energy_J_per_m2": 0.27, "interface_energy_with_no_reservoir_J_per_m2": 0.76, "values_are": "means over the cells", "cells_without_a_result": 0, "barrier_standard_error_eV": 0.1, "barrier_standard_error_is": "from these cells' scatter", "chemical_potentials_against_the_elements_eV": {"In": -0.38, "P": -0.38, "Sc": -1.77, "Pd": -0.59}, "cells": [{"contact_face": "(100)", "contact_strains_percent": [5.1, 5.1], "area_angstrom2": 69.7, "formula": "In32P36Pd40Sc16", "electron_barrier_eV": -0.01, "hole_barrier_eV": 1.35, "interface_energy_J_per_m2": 0.09, "k_mesh": [4, 4, 1], "largest_force_eV_per_angstrom": 0.053, "relaxation_settled": true, "thickest_mixed_layer_angstrom": 0.0, "contact_atoms": 56, "contact_atoms_over_3.6_angstrom_from_the_semiconductors": 32, "structure_from_the_learned_potential": {"lattice_angstrom": [[8.349, 0.0, 0.0], [0.0, 8.349, 0.0], [2.081, -2.077, 38.313]], "species": ["Pd", "Pd", "Pd", "Pd", "Pd", "Pd", "Pd", "Pd", "Sc", "Sc", "Sc", "Sc", "Pd", "Pd", "Pd", "Pd", "P", "P", "P", "P", "In", "In", "In", "In", "P", "P", "P", "P", "In", "In", "In", "In", "P", "P", "P", "P", "In", "In", "In", "In", "P", "P", "P", "P", "In", "In", "In", "In", "P", "P", "P", "P", "In", "In", "In", "In", "P", "P", "P", "P", "In", "In", "In", "In", "P", "P", "P", "P", "In", "In", "In", "In", "P", "P", "P", "P", "In", "In", "In", "In", "P", "P", "P", "P", "Pd", "Pd", "Pd", "Pd", "Sc", "Sc", "Sc", "Sc", "Pd", "Pd", "Pd", "Pd", "Pd", "Pd", "Pd", "Pd", "Pd", "Pd", "Pd", "Pd", "Sc", "Sc", "Sc", "Sc", "Pd", "Pd", "Pd", "Pd", "Pd", "Pd", "Pd", "Pd", "Pd", "Pd", "Pd", "Pd", "Sc", "Sc", "Sc", "Sc"], "cartesian_positions_angstrom": [[6.266, 4.16, -15.369], [6.266, 8.335, -15.369], [2.092, 8.335, -15.369], [2.092, 4.161, -15.369], [4.176, 6.248, -15.35], [8.351, 2.074, -15.35], [4.176, 2.074, -15.349], [8.35, 6.248, -15.349], [2.087, 2.069, -13.619], [6.263, 2.069, -13.619], [6.261, 6.245, -13.619], [2.088, 6.243, -13.619], [4.177, 8.338, -13.356], [4.178, 4.164, -13.356], [8.352, 4.163, -13.356], [8.352, 8.338, -13.356], [4.174, 2.081, -11.966], [8.349, 6.255, -11.966], [8.349, 2.081, -11.965], [4.174, 6.256, -11.965], [2.087, 2.088, -10.327], [2.086, 6.262, -10.327], [6.261, 2.087, -10.327], [6.263, 6.261, -10.327], [6.262, 4.174, -8.871], [2.088, 4.174, -8.873], [6.262, 8.347, -8.871], [2.088, 8.348, -8.873], [4.173, 4.172, -7.379], [4.173, 8.348, -7.379], [-0.001, 4.172, -7.38], [-0.0, 8.348, -7.379], [4.176, 6.259, -5.919], [4.176, 2.085, -5.918], [0.001, 6.259, -5.92], [0.001, 2.086, -5.918], [6.262, 2.087, -4.428], [6.262, 6.262, -4.428], [2.087, 2.087, -4.428], [2.087, 6.262, -4.428], [6.262, 4.174, -2.952], [6.262, 0.0, -2.952], [2.087, 4.174, -2.952], [2.087, 0.0, -2.952], [0.0, 8.349, -1.476], [0.0, 4.174, -1.476], [4.174, 8.349, -1.476], [4.174, 4.174, -1.476], [0.0, 2.087, 0.0], [0.0, 6.262, 0.0], [4.174, 2.087, 0.0], [4.174, 6.262, 0.0], [2.087, 6.262, 1.476], [2.087, 2.087, 1.476], [6.262, 6.262, 1.476], [6.262, 2.087, 1.476], [2.087, 0.0, 2.952], [2.087, 4.174, 2.952], [6.262, 0.0, 2.952], [6.262, 4.174, 2.952], [4.174, 4.174, 4.428], [4.174, 8.349, 4.428], [0.0, 4.174, 4.428], [0.0, 0.0, 4.428], [4.174, 6.261, 5.918], [4.174, 2.086, 5.917], [-0.0, 6.261, 5.917], [-0.0, 2.086, 5.918], [6.261, 2.088, 7.376], [6.261, 6.262, 7.376], [2.086, 2.088, 7.376], [2.086, 6.262, 7.377], [2.087, 8.349, 8.87], [6.262, 8.348, 8.87], [6.262, 4.174, 8.87], [2.087, 4.174, 8.87], [8.348, 0.003, 10.327], [-0.0, 4.176, 10.327], [4.174, 0.001, 10.326], [4.174, 4.177, 10.327], [-0.001, 6.261, 11.967], [4.174, 2.087, 11.967], [4.174, 6.261, 11.969], [-0.0, 2.087, 11.969], [6.257, 6.258, 13.351], [2.082, 6.258, 13.351], [2.082, 2.083, 13.351], [6.256, 2.083, 13.351], [8.337, 4.173, 13.619], [4.167, 4.17, 13.619], [4.163, -0.001, 13.619], [8.342, 8.345, 13.619], [4.171, 6.26, 15.352], [8.346, 2.085, 15.352], [4.171, 2.086, 15.354], [8.345, 6.26, 15.354], [2.08, 4.172, 15.367], [6.255, 8.347, 15.367], [6.255, 4.172, 15.368], [2.081, 8.347, 15.368], [2.084, 6.26, 17.259], [2.083, 2.086, 17.259], [6.257, 6.26, 17.259], [6.258, 2.085, 17.259], [8.345, 4.17, 17.298], [8.343, 8.347, 17.298], [4.169, 4.172, 17.298], [4.171, 8.345, 17.298], [2.082, 4.173, 19.155], [2.082, 8.347, 19.154], [6.257, 4.173, 19.154], [6.256, 8.347, 19.155], [8.347, 6.26, 19.158], [8.347, 2.086, 19.16], [4.172, 6.26, 19.16], [4.172, 2.086, 19.158], [2.083, 6.26, 21.054], [2.084, 2.086, 21.054], [6.258, 6.26, 21.054], [6.258, 2.085, 21.054], [8.345, 4.171, 21.014], [8.344, 8.346, 21.014], [4.17, 4.171, 21.014], [4.17, 8.345, 21.014]]}, "structure_relaxed_in_r2scan": {"lattice_angstrom": [[8.349, 0.0, 0.0], [0.0, 8.349, 0.0], [2.081, -2.076, 38.258]], "species": ["Pd", "Pd", "Pd", "Pd", "Pd", "Pd", "Pd", "Pd", "Sc", "Sc", "Sc", "Sc", "Pd", "Pd", "Pd", "Pd", "P", "P", "P", "P", "In", "In", "In", "In", "P", "P", "P", "P", "In", "In", "In", "In", "P", "P", "P", "P", "In", "In", "In", "In", "P", "P", "P", "P", "In", "In", "In", "In", "P", "P", "P", "P", "In", "In", "In", "In", "P", "P", "P", "P", "In", "In", "In", "In", "P", "P", "P", "P", "In", "In", "In", "In", "P", "P", "P", "P", "In", "In", "In", "In", "P", "P", "P", "P", "Pd", "Pd", "Pd", "Pd", "Sc", "Sc", "Sc", "Sc", "Pd", "Pd", "Pd", "Pd", "Pd", "Pd", "Pd", "Pd", "Pd", "Pd", "Pd", "Pd", "Sc", "Sc", "Sc", "Sc", "Pd", "Pd", "Pd", "Pd", "Pd", "Pd", "Pd", "Pd", "Pd", "Pd", "Pd", "Pd", "Sc", "Sc", "Sc", "Sc"], "cartesian_positions_angstrom": [[6.264, 4.161, -15.368], [6.264, 8.335, -15.368], [2.089, 8.335, -15.368], [2.089, 4.161, -15.368], [4.176, 6.249, -15.348], [8.35, 2.074, -15.348], [4.176, 2.074, -15.348], [8.35, 6.249, -15.348], [2.088, 2.072, -13.648], [6.263, 2.072, -13.648], [6.263, 6.247, -13.648], [2.089, 6.247, -13.648], [4.176, 8.337, -13.384], [4.176, 4.162, -13.384], [8.35, 4.162, -13.384], [8.35, 8.337, -13.384], [4.176, 2.078, -11.933], [8.35, 6.253, -11.933], [8.35, 2.078, -11.933], [4.176, 6.253, -11.932], [2.089, 2.083, -10.338], [2.088, 6.258, -10.338], [6.263, 2.083, -10.338], [6.263, 6.258, -10.338], [6.262, 4.171, -8.866], [2.087, 4.171, -8.866], [6.262, 8.345, -8.866], [2.087, 8.345, -8.866], [4.174, 4.172, -7.389], [4.174, 8.347, -7.388], [0.0, 4.172, -7.389], [0.0, 8.347, -7.389], [4.174, 6.26, -5.904], [4.174, 2.085, -5.904], [-0.0, 6.26, -5.904], [-0.0, 2.085, -5.904], [6.262, 2.087, -4.428], [6.262, 6.262, -4.428], [2.087, 2.087, -4.428], [2.087, 6.262, -4.428], [6.262, 4.174, -2.952], [6.262, 0.0, -2.952], [2.087, 4.174, -2.952], [2.087, 0.0, -2.952], [0.0, 8.349, -1.476], [0.0, 4.174, -1.476], [4.174, 8.349, -1.476], [4.174, 4.174, -1.476], [0.0, 2.087, 0.0], [0.0, 6.262, 0.0], [4.174, 2.087, 0.0], [4.174, 6.262, 0.0], [2.087, 6.262, 1.476], [2.087, 2.087, 1.476], [6.262, 6.262, 1.476], [6.262, 2.087, 1.476], [2.087, 0.0, 2.952], [2.087, 4.174, 2.952], [6.262, 0.0, 2.952], [6.262, 4.174, 2.952], [4.174, 4.174, 4.428], [4.174, 8.349, 4.428], [0.0, 4.174, 4.428], [0.0, 0.0, 4.428], [4.174, 6.262, 5.906], [4.174, 2.087, 5.905], [-0.001, 6.262, 5.906], [-0.001, 2.087, 5.906], [6.26, 2.087, 7.392], [6.261, 6.262, 7.392], [2.086, 2.087, 7.392], [2.086, 6.262, 7.392], [2.086, 8.349, 8.872], [6.26, 8.349, 8.872], [6.26, 4.174, 8.872], [2.086, 4.174, 8.872], [8.347, 0.0, 10.347], [-0.002, 4.174, 10.347], [4.173, -0.0, 10.347], [4.173, 4.175, 10.347], [-0.002, 6.261, 11.943], [4.173, 2.086, 11.942], [4.173, 6.261, 11.943], [-0.002, 2.086, 11.943], [6.257, 6.261, 13.397], [2.083, 6.261, 13.397], [2.083, 2.086, 13.397], [6.257, 2.086, 13.397], [8.342, 4.174, 13.662], [4.168, 4.173, 13.662], [4.167, -0.0, 13.662], [8.343, 8.348, 13.662], [4.169, 6.261, 15.364], [8.344, 2.086, 15.364], [4.169, 2.086, 15.365], [8.344, 6.261, 15.365], [2.081, 4.174, 15.384], [6.256, 8.348, 15.384], [6.256, 4.174, 15.384], [2.082, 8.348, 15.384], [2.083, 6.261, 17.241], [2.082, 2.086, 17.241], [6.256, 6.261, 17.241], [6.257, 2.086, 17.241], [8.344, 4.173, 17.304], [8.343, 8.348, 17.304], [4.168, 4.174, 17.304], [4.169, 8.347, 17.304], [2.082, 4.174, 19.142], [2.082, 8.348, 19.142], [6.256, 4.174, 19.142], [6.256, 8.348, 19.142], [8.344, 6.261, 19.137], [8.344, 2.086, 19.137], [4.17, 6.261, 19.137], [4.17, 2.086, 19.137], [2.082, 6.26, 21.036], [2.083, 2.086, 21.036], [6.257, 6.26, 21.036], [6.257, 2.086, 21.036], [8.344, 4.173, 20.973], [8.344, 8.347, 20.973], [4.169, 4.172, 20.973], [4.169, 8.347, 20.973]]}}, {"contact_face": "(110)", "contact_strains_percent": [5.1, -0.9], "area_angstrom2": 69.7, "formula": "In32P36Pd41Sc15", "electron_barrier_eV": 0.44, "hole_barrier_eV": 0.89, "interface_energy_J_per_m2": 0.37, "rough_electron_barriers_at_the_semiconductors_upper_and_lower_faces_from_the_field_in_its_middle_eV": [0.6, 0.29], "k_mesh": [4, 2, 1], "largest_force_eV_per_angstrom": 0.075, "relaxation_settled": true, "thickest_mixed_layer_angstrom": 4.7, "contact_atoms": 56, "contact_atoms_over_3.6_angstrom_from_the_semiconductors": 23, "structure_from_the_learned_potential": {"lattice_angstrom": [[4.174, 4.174, 0.0], [-8.349, 8.349, 0.0], [-1.289, -0.418, 37.386]], "species": ["Sc", "Sc", "Sc", "Pd", "Pd", "Pd", "Pd", "Pd", "Pd", "Pd", "Pd", "Pd", "P", "Sc", "Sc", "Sc", "Pd", "Pd", "P", "Pd", "P", "P", "Pd", "In", "In", "In", "In", "P", "P", "P", "P", "In", "In", "In", "In", "P", "P", "P", "P", "In", "In", "In", "In", "P", "P", "P", "P", "In", "In", "In", "In", "P", "P", "P", "P", "In", "In", "In", "In", "P", "P", "P", "P", "In", "In", "In", "In", "P", "P", "P", "P", "In", "In", "In", "In", "P", "P", "P", "P", "Pd", "In", "In", "In", "In", "Pd", "P", "Pd", "P", "Sc", "Pd", "Pd", "P", "Sc", "Sc", "Pd", "Pd", "Pd", "Pd", "Pd", "P", "Pd", "Pd", "Sc", "Pd", "Sc", "Sc", "Pd", "Pd", "Pd", "Pd", "Pd", "Pd", "Sc", "Sc", "Sc", "Pd", "Pd", "Pd", "Pd", "Pd", "Pd", "Pd", "Pd", "Pd"], "cartesian_positions_angstrom": [[-5.167, 9.802, -16.303], [-2.363, 7.092, -16.104], [0.427, 4.262, -16.078], [-1.654, 2.241, -16.103], [-4.522, 4.921, -16.001], [-7.139, 7.793, -16.021], [2.944, 4.046, -14.8], [-0.016, 6.614, -14.678], [-2.092, 4.609, -14.643], [-2.856, 9.586, -14.599], [-4.699, 7.302, -14.596], [0.896, 1.881, -14.562], [-5.109, 10.387, -13.711], [-1.805, 2.186, -13.486], [-4.552, 4.792, -13.308], [-6.812, 7.943, -13.179], [0.377, 4.202, -13.108], [-2.332, 6.983, -13.105], [-0.052, 6.372, -12.193], [3.334, 3.827, -12.039], [0.245, 1.941, -11.965], [-4.429, 7.04, -11.942], [-4.122, 9.375, -11.935], [-2.13, 6.329, -10.423], [2.112, 6.202, -10.42], [-2.329, 10.466, -10.304], [-6.081, 10.32, -10.279], [-2.106, 4.186, -8.997], [2.088, 4.149, -8.891], [-2.045, 8.345, -8.858], [-6.279, 8.309, -8.744], [4.132, 4.198, -7.337], [-0.034, 4.185, -7.442], [0.038, 8.34, -7.402], [-4.136, 8.323, -7.358], [-0.014, 2.128, -5.912], [0.006, 6.251, -5.929], [-4.16, 6.233, -5.903], [-4.177, 10.43, -5.905], [-2.087, 10.436, -4.428], [-6.262, 10.436, -4.428], [2.087, 6.262, -4.428], [-2.087, 6.262, -4.428], [-6.262, 8.349, -2.952], [2.087, 4.174, -2.952], [-2.087, 4.174, -2.952], [-2.087, 8.349, -2.952], [0.0, 8.349, -1.476], [-4.174, 8.349, -1.476], [4.174, 4.174, -1.476], [0.0, 4.174, -1.476], [-4.174, 6.262, 0.0], [-4.174, 10.436, 0.0], [0.0, 2.087, 0.0], [0.0, 6.262, 0.0], [2.087, 6.262, 1.476], [-2.087, 6.262, 1.476], [-2.087, 10.436, 1.476], [2.087, 2.087, 1.476], [-2.087, 4.174, 2.952], [-2.087, 8.349, 2.952], [-6.262, 8.349, 2.952], [2.087, 4.174, 2.952], [4.174, 4.174, 4.428], [0.0, 4.174, 4.428], [0.0, 8.349, 4.428], [-4.174, 8.349, 4.428], [-0.004, 2.088, 5.907], [0.049, 6.253, 5.951], [-4.225, 6.263, 5.856], [-4.185, 10.439, 5.904], [-2.092, 10.46, 7.389], [2.068, 2.074, 7.395], [2.155, 6.189, 7.478], [-2.147, 6.309, 7.288], [-2.125, 4.239, 8.761], [-6.303, 8.354, 8.864], [-2.13, 8.351, 8.83], [2.365, 4.064, 9.039], [-3.962, 11.898, 10.198], [-4.219, 8.67, 10.315], [0.005, 8.123, 10.292], [-0.32, 5.083, 10.326], [-0.522, 1.752, 11.176], [1.735, 3.635, 11.303], [-6.422, 6.92, 11.775], [-4.292, 6.066, 11.953], [-2.137, 5.707, 12.516], [-2.075, 8.447, 12.848], [-0.856, 3.832, 12.866], [-4.961, 8.611, 12.912], [1.51, 1.78, 12.956], [1.084, 6.083, 12.957], [-4.437, 11.441, 13.044], [-3.365, 4.328, 14.176], [-0.518, 1.432, 14.263], [-6.175, 6.734, 14.298], [1.558, 3.706, 14.319], [-1.115, 6.342, 14.467], [-3.704, 9.37, 14.862], [1.281, 6.035, 15.713], [-1.553, 8.654, 15.765], [-6.429, 9.386, 15.64], [-4.385, 11.552, 15.771], [-3.694, 6.655, 15.743], [-0.915, 3.85, 15.804], [-4.042, 9.051, 17.18], [1.536, 3.538, 17.09], [-1.195, 6.274, 17.182], [-6.08, 6.984, 17.126], [-0.5, 1.428, 17.108], [-3.311, 4.252, 17.107], [-4.342, 11.551, 18.583], [1.218, 5.965, 18.495], [-1.549, 8.698, 18.558], [-6.448, 9.44, 18.455], [-0.89, 3.848, 18.539], [-3.645, 6.642, 18.522], [-6.05, 6.952, 19.943], [-0.527, 1.447, 19.936], [-3.34, 4.229, 19.93], [-3.988, 9.103, 19.935], [1.586, 3.549, 19.867], [-1.234, 6.268, 19.956]]}, "structure_relaxed_in_r2scan": {"lattice_angstrom": [[4.174, 4.174, 0.0], [-8.349, 8.349, 0.0], [-1.304, -0.391, 37.351]], "species": ["Sc", "Sc", "Sc", "Pd", "Pd", "Pd", "Pd", "Pd", "Pd", "Pd", "Pd", "Pd", "P", "Sc", "Sc", "Sc", "Pd", "Pd", "P", "Pd", "P", "P", "Pd", "In", "In", "In", "In", "P", "P", "P", "P", "In", "In", "In", "In", "P", "P", "P", "P", "In", "In", "In", "In", "P", "P", "P", "P", "In", "In", "In", "In", "P", "P", "P", "P", "In", "In", "In", "In", "P", "P", "P", "P", "In", "In", "In", "In", "P", "P", "P", "P", "In", "In", "In", "In", "P", "P", "P", "P", "Pd", "In", "In", "In", "In", "Pd", "P", "Pd", "P", "Sc", "Pd", "Pd", "P", "Sc", "Sc", "Pd", "Pd", "Pd", "Pd", "Pd", "P", "Pd", "Pd", "Sc", "Pd", "Sc", "Sc", "Pd", "Pd", "Pd", "Pd", "Pd", "Pd", "Sc", "Sc", "Sc", "Pd", "Pd", "Pd", "Pd", "Pd", "Pd", "Pd", "Pd", "Pd"], "cartesian_positions_angstrom": [[-5.149, 9.786, -16.29], [-2.338, 7.07, -16.102], [0.434, 4.25, -16.078], [-1.643, 2.2, -16.087], [-4.512, 4.923, -15.982], [-7.13, 7.776, -15.997], [2.97, 4.012, -14.794], [0.021, 6.607, -14.678], [-2.051, 4.603, -14.64], [-2.852, 9.568, -14.601], [-4.666, 7.311, -14.603], [0.877, 1.868, -14.58], [-5.134, 10.366, -13.693], [-1.799, 2.187, -13.483], [-4.561, 4.768, -13.327], [-6.764, 7.928, -13.176], [0.387, 4.216, -13.118], [-2.305, 6.924, -13.099], [-0.038, 6.38, -12.168], [3.391, 3.813, -12.066], [0.19, 1.96, -11.895], [-4.434, 6.968, -11.962], [-4.09, 9.34, -11.953], [-2.14, 6.352, -10.426], [2.117, 6.211, -10.396], [-2.347, 10.513, -10.326], [-6.055, 10.341, -10.311], [-2.119, 4.205, -8.993], [2.076, 4.153, -8.88], [-2.071, 8.38, -8.868], [-6.269, 8.339, -8.75], [4.139, 4.204, -7.344], [-0.042, 4.188, -7.438], [0.02, 8.352, -7.41], [-4.14, 8.329, -7.355], [-0.017, 2.129, -5.909], [0.002, 6.263, -5.931], [-4.166, 6.241, -5.9], [-4.176, 10.438, -5.9], [-2.087, 10.436, -4.428], [-6.262, 10.436, -4.428], [2.087, 6.262, -4.428], [-2.087, 6.262, -4.428], [-6.262, 8.349, -2.952], [2.087, 4.174, -2.952], [-2.087, 4.174, -2.952], [-2.087, 8.349, -2.952], [0.0, 8.349, -1.476], [-4.174, 8.349, -1.476], [4.174, 4.174, -1.476], [0.0, 4.174, -1.476], [-4.174, 6.262, 0.0], [-4.174, 10.436, 0.0], [0.0, 2.087, 0.0], [0.0, 6.262, 0.0], [2.087, 6.262, 1.476], [-2.087, 6.262, 1.476], [-2.087, 10.436, 1.476], [2.087, 2.087, 1.476], [-2.087, 4.174, 2.952], [-2.087, 8.349, 2.952], [-6.262, 8.349, 2.952], [2.087, 4.174, 2.952], [4.174, 4.174, 4.428], [0.0, 4.174, 4.428], [0.0, 8.349, 4.428], [-4.174, 8.349, 4.428], [-0.006, 2.085, 5.911], [0.058, 6.251, 5.94], [-4.211, 6.261, 5.844], [-4.18, 10.44, 5.904], [-2.074, 10.449, 7.377], [2.072, 2.061, 7.392], [2.155, 6.185, 7.495], [-2.135, 6.277, 7.279], [-2.111, 4.229, 8.794], [-6.257, 8.339, 8.847], [-2.12, 8.328, 8.783], [2.39, 4.045, 9.035], [-3.94, 11.931, 10.202], [-4.173, 8.604, 10.324], [-0.025, 8.123, 10.274], [-0.332, 5.136, 10.366], [-0.501, 1.752, 11.198], [1.738, 3.65, 11.299], [-6.44, 6.932, 11.782], [-4.339, 6.012, 12.005], [-2.175, 5.706, 12.558], [-2.135, 8.452, 12.873], [-0.864, 3.849, 12.847], [-4.963, 8.577, 12.915], [1.48, 1.762, 12.983], [1.078, 6.103, 12.97], [-4.489, 11.38, 13.028], [-3.352, 4.332, 14.208], [-0.552, 1.444, 14.251], [-6.21, 6.749, 14.292], [1.53, 3.703, 14.296], [-1.12, 6.364, 14.448], [-3.706, 9.383, 14.872], [1.259, 6.029, 15.7], [-1.551, 8.687, 15.769], [-6.463, 9.393, 15.669], [-4.369, 11.549, 15.764], [-3.701, 6.645, 15.772], [-0.908, 3.861, 15.826], [-4.045, 9.062, 17.162], [1.558, 3.546, 17.073], [-1.208, 6.298, 17.159], [-6.078, 6.988, 17.128], [-0.512, 1.427, 17.098], [-3.32, 4.25, 17.1], [-4.346, 11.563, 18.574], [1.221, 5.977, 18.488], [-1.548, 8.708, 18.564], [-6.452, 9.453, 18.444], [-0.882, 3.858, 18.523], [-3.644, 6.656, 18.511], [-6.064, 6.962, 19.92], [-0.539, 1.439, 19.921], [-3.332, 4.23, 19.918], [-3.987, 9.114, 19.912], [1.585, 3.544, 19.853], [-1.228, 6.295, 19.934]]}}, {"contact_face": "(100)", "contact_strains_percent": [5.1, 5.1], "area_angstrom2": 87.1, "formula": "In40P45Pd52Sc16", "electron_barrier_eV": 0.28, "hole_barrier_eV": 1.06, "interface_energy_J_per_m2": 0.2, "rough_electron_barriers_at_the_semiconductors_upper_and_lower_faces_from_the_field_in_its_middle_eV": [0.13, 0.43], "k_mesh": [4, 4, 1], "largest_force_eV_per_angstrom": 0.103, "relaxation_settled": true, "thickest_mixed_layer_angstrom": 2.0, "contact_atoms": 68, "contact_atoms_over_3.6_angstrom_from_the_semiconductors": 31, "structure_from_the_learned_potential": {"lattice_angstrom": [[4.174, 8.349, 0.0], [-8.349, 4.174, 0.0], [1.068, 2.642, 37.08]], "species": ["Pd", "Pd", "Pd", "Pd", "Sc", "Sc", "Sc", "Sc", "Sc", "Pd", "P", "P", "P", "Pd", "P", "Pd", "Pd", "Pd", "Pd", "Pd", "Pd", "Pd", "Pd", "P", "In", "In", "In", "In", "In", "P", "P", "P", "P", "P", "In", "In", "In", "In", "In", "P", "P", "P", "P", "P", "In", "In", "In", "In", "In", "P", "P", "P", "P", "P", "In", "In", "In", "In", "In", "P", "P", "P", "P", "P", "In", "In", "In", "In", "In", "P", "P", "P", "P", "P", "In", "In", "In", "In", "In", "P", "P", "P", "P", "P", "In", "In", "In", "In", "In", "P", "P", "P", "P", "P", "In", "In", "In", "In", "In", "Sc", "P", "Pd", "Pd", "P", "Pd", "P", "Pd", "P", "Pd", "Pd", "Pd", "Pd", "P", "Sc", "Pd", "Pd", "Pd", "Sc", "Sc", "Sc", "Pd", "Sc", "Pd", "Pd", "Pd", "Pd", "Pd", "Pd", "Pd", "Pd", "Pd", "Pd", "Pd", "Sc", "Sc", "Sc", "Sc", "Sc", "Pd", "Pd", "Pd", "Pd", "Pd", "Pd", "Pd", "Pd", "Pd", "Pd", "Pd", "Pd", "Pd", "Pd", "Pd"], "cartesian_positions_angstrom": [[-0.425, 1.369, -14.933], [-2.916, 4.72, -14.912], [0.407, 7.143, -14.888], [-5.471, 7.975, -14.902], [-3.387, 1.727, -14.871], [3.338, 6.792, -14.864], [0.016, 4.265, -14.889], [-5.841, 5.066, -14.86], [-2.561, 7.66, -14.803], [-2.085, 10.422, -14.529], [-0.483, 8.141, -12.992], [-4.494, 8.654, -12.926], [-3.735, 4.092, -12.902], [1.696, 5.49, -12.842], [0.081, 0.561, -12.856], [-1.634, 3.002, -12.802], [-1.264, 5.951, -12.783], [1.941, 8.442, -12.77], [1.211, 2.592, -12.752], [-4.144, 6.374, -12.472], [-6.037, 4.146, -12.269], [-4.046, 10.8, -12.225], [-0.187, 10.3, -12.216], [0.015, 4.319, -11.713], [-2.439, 6.243, -10.375], [-2.448, 2.027, -10.365], [-5.87, 6.287, -10.362], [-2.146, 10.415, -10.354], [2.423, 6.277, -10.35], [-2.149, 4.141, -8.896], [-2.102, 8.313, -8.873], [2.092, 8.336, -8.867], [-6.202, 8.358, -8.874], [-6.238, 4.204, -8.849], [-0.009, 8.307, -7.388], [-4.176, 4.155, -7.341], [-4.164, 8.36, -7.338], [0.018, 0.051, -7.382], [-0.012, 4.171, -7.473], [-4.176, 2.049, -5.905], [-4.17, 6.257, -5.888], [-4.17, 10.47, -5.908], [-0.002, 2.127, -5.916], [-0.001, 6.224, -5.925], [2.087, 6.262, -4.428], [-2.087, 2.087, -4.428], [-2.087, 6.262, -4.428], [-2.087, 10.436, -4.428], [-6.262, 6.262, -4.428], [2.087, 8.349, -2.952], [-2.087, 4.174, -2.952], [-2.087, 8.349, -2.952], [-6.262, 4.174, -2.952], [2.087, 4.174, -2.952], [-4.174, 8.349, -1.476], [0.0, 0.0, -1.476], [0.0, 4.174, -1.476], [0.0, 8.349, -1.476], [-4.174, 4.174, -1.476], [-4.174, 10.436, 0.0], [0.0, 2.087, 0.0], [0.0, 6.262, 0.0], [-4.174, 2.087, 0.0], [-4.174, 6.262, 0.0], [-2.087, 6.262, 1.476], [-2.087, 10.436, 1.476], [-6.262, 6.262, 1.476], [2.087, 6.262, 1.476], [-2.087, 2.087, 1.476], [-2.087, 8.349, 2.952], [-6.262, 4.174, 2.952], [2.087, 4.174, 2.952], [2.087, 8.349, 2.952], [-2.087, 4.174, 2.952], [0.0, 4.174, 4.428], [0.0, 8.349, 4.428], [-4.174, 4.174, 4.428], [-4.174, 8.349, 4.428], [0.0, 0.0, 4.428], [0.04, 6.276, 5.903], [-4.234, 2.092, 5.904], [-4.148, 6.269, 5.94], [-4.149, 10.426, 5.898], [-0.059, 2.068, 5.93], [-6.288, 6.217, 7.345], [2.134, 6.259, 7.365], [-2.189, 2.087, 7.392], [-2.011, 6.336, 7.392], [-2.12, 10.385, 7.408], [2.018, 4.136, 8.808], [2.153, 8.329, 8.854], [-2.087, 4.222, 8.826], [-6.325, 4.13, 8.983], [-1.912, 8.394, 9.035], [-4.147, 4.937, 10.111], [-4.215, 8.054, 10.208], [-0.028, 4.021, 10.372], [-0.085, 0.632, 10.498], [0.627, 7.302, 10.65], [-1.574, 10.367, 10.861], [-4.304, 10.506, 11.592], [-4.426, 6.401, 12.325], [-0.742, 2.458, 12.442], [-3.204, 2.152, 12.419], [-0.257, 5.543, 12.544], [-4.678, 3.895, 12.566], [2.639, 7.902, 12.718], [-2.155, 6.759, 12.754], [2.443, 4.949, 12.729], [-0.279, 8.477, 12.834], [-3.046, 8.92, 12.896], [-2.838, 11.787, 12.93], [-6.732, 6.842, 13.039], [-2.375, 4.348, 14.405], [-2.631, 1.439, 14.61], [-5.313, 4.95, 14.616], [0.629, 3.959, 14.716], [0.12, 1.016, 14.771], [1.162, 6.778, 14.768], [-1.365, 10.278, 14.74], [-4.43, 10.602, 14.811], [-4.758, 7.786, 14.877], [-1.807, 7.302, 14.913], [2.694, 8.165, 16.633], [-3.923, 3.186, 16.492], [-6.476, 6.473, 16.62], [-0.609, 5.572, 16.603], [-3.084, 9.029, 16.657], [-6.864, 3.583, 16.554], [-1.07, 2.748, 16.541], [-3.541, 6.004, 16.571], [2.296, 5.203, 16.714], [-0.136, 8.624, 16.618], [0.232, 1.061, 18.472], [-2.296, 4.38, 18.47], [-4.76, 7.659, 18.492], [1.001, 6.914, 18.48], [-1.418, 10.292, 18.474], [-4.327, 10.706, 18.49], [-2.706, 1.543, 18.489], [-5.2, 4.791, 18.472], [0.614, 3.912, 18.512], [-1.877, 7.298, 18.462], [2.725, 8.159, 20.341], [-3.992, 3.177, 20.42], [-6.408, 6.425, 20.428], [-0.63, 5.652, 20.346], [-3.112, 8.994, 20.338], [-6.844, 3.598, 20.42], [-1.046, 2.721, 20.378], [-3.564, 6.028, 20.41], [2.318, 5.225, 20.303], [-0.204, 8.597, 20.342]]}, "structure_relaxed_in_r2scan": {"lattice_angstrom": [[4.174, 8.349, 0.0], [-8.349, 4.174, 0.0], [1.073, 2.645, 37.053]], "species": ["Pd", "Pd", "Pd", "Pd", "Sc", "Sc", "Sc", "Sc", "Sc", "Pd", "P", "P", "P", "Pd", "P", "Pd", "Pd", "Pd", "Pd", "Pd", "Pd", "Pd", "Pd", "P", "In", "In", "In", "In", "In", "P", "P", "P", "P", "P", "In", "In", "In", "In", "In", "P", "P", "P", "P", "P", "In", "In", "In", "In", "In", "P", "P", "P", "P", "P", "In", "In", "In", "In", "In", "P", "P", "P", "P", "P", "In", "In", "In", "In", "In", "P", "P", "P", "P", "P", "In", "In", "In", "In", "In", "P", "P", "P", "P", "P", "In", "In", "In", "In", "In", "P", "P", "P", "P", "P", "In", "In", "In", "In", "In", "Sc", "P", "Pd", "Pd", "P", "Pd", "P", "Pd", "P", "Pd", "Pd", "Pd", "Pd", "P", "Sc", "Pd", "Pd", "Pd", "Sc", "Sc", "Sc", "Pd", "Sc", "Pd", "Pd", "Pd", "Pd", "Pd", "Pd", "Pd", "Pd", "Pd", "Pd", "Pd", "Sc", "Sc", "Sc", "Sc", "Sc", "Pd", "Pd", "Pd", "Pd", "Pd", "Pd", "Pd", "Pd", "Pd", "Pd", "Pd", "Pd", "Pd", "Pd", "Pd"], "cartesian_positions_angstrom": [[-0.436, 1.359, -14.898], [-2.905, 4.729, -14.879], [0.429, 7.13, -14.863], [-5.466, 7.943, -14.851], [-3.353, 1.745, -14.913], [3.307, 6.785, -14.906], [0.0, 4.271, -14.894], [-5.861, 5.074, -14.872], [-2.562, 7.614, -14.861], [-2.072, 10.348, -14.51], [-0.551, 8.231, -13.067], [-4.445, 8.643, -12.922], [-3.764, 4.089, -12.908], [1.743, 5.453, -12.839], [0.077, 0.529, -12.848], [-1.674, 3.043, -12.814], [-1.183, 6.049, -12.792], [1.932, 8.472, -12.861], [1.164, 2.551, -12.766], [-4.146, 6.362, -12.494], [-6.057, 4.133, -12.284], [-4.058, 10.784, -12.22], [-0.181, 10.311, -12.201], [0.001, 4.32, -11.762], [-2.404, 6.262, -10.404], [-2.398, 2.043, -10.374], [-5.887, 6.29, -10.379], [-2.126, 10.415, -10.333], [2.386, 6.263, -10.338], [-2.151, 4.155, -8.887], [-2.107, 8.311, -8.856], [2.092, 8.343, -8.869], [-6.205, 8.349, -8.858], [-6.239, 4.215, -8.831], [-0.01, 8.312, -7.39], [-4.179, 4.163, -7.34], [-4.16, 8.354, -7.335], [0.021, 0.047, -7.38], [-0.018, 4.168, -7.461], [-4.175, 2.054, -5.9], [-4.171, 6.259, -5.876], [-4.172, 10.466, -5.902], [-0.005, 2.123, -5.906], [0.0, 6.229, -5.919], [2.087, 6.262, -4.428], [-2.087, 2.087, -4.428], [-2.087, 6.262, -4.428], [-2.087, 10.436, -4.428], [-6.262, 6.262, -4.428], [2.087, 8.349, -2.952], [-2.087, 4.174, -2.952], [-2.087, 8.349, -2.952], [-6.262, 4.174, -2.952], [2.087, 4.174, -2.952], [-4.174, 8.349, -1.476], [0.0, 0.0, -1.476], [0.0, 4.174, -1.476], [0.0, 8.349, -1.476], [-4.174, 4.174, -1.476], [-4.174, 10.436, 0.0], [0.0, 2.087, 0.0], [0.0, 6.262, 0.0], [-4.174, 2.087, 0.0], [-4.174, 6.262, 0.0], [-2.087, 6.262, 1.476], [-2.087, 10.436, 1.476], [-6.262, 6.262, 1.476], [2.087, 6.262, 1.476], [-2.087, 2.087, 1.476], [-2.087, 8.349, 2.952], [-6.262, 4.174, 2.952], [2.087, 4.174, 2.952], [2.087, 8.349, 2.952], [-2.087, 4.174, 2.952], [0.0, 4.174, 4.428], [0.0, 8.349, 4.428], [-4.174, 4.174, 4.428], [-4.174, 8.349, 4.428], [0.0, 0.0, 4.428], [0.055, 6.277, 5.905], [-4.221, 2.092, 5.898], [-4.146, 6.268, 5.93], [-4.154, 10.425, 5.902], [-0.058, 2.075, 5.918], [-6.287, 6.227, 7.341], [2.147, 6.274, 7.402], [-2.183, 2.076, 7.407], [-2.011, 6.313, 7.386], [-2.106, 10.406, 7.405], [2.053, 4.135, 8.814], [2.146, 8.351, 8.89], [-2.088, 4.207, 8.833], [-6.327, 4.153, 8.964], [-1.88, 8.382, 9.024], [-4.153, 4.94, 10.116], [-4.185, 8.027, 10.23], [-0.012, 4.092, 10.375], [-0.071, 0.604, 10.532], [0.455, 7.363, 10.582], [-1.578, 10.372, 10.845], [-4.309, 10.528, 11.559], [-4.489, 6.388, 12.363], [-0.796, 2.495, 12.442], [-3.229, 2.136, 12.424], [-0.298, 5.565, 12.583], [-4.677, 3.873, 12.554], [2.677, 7.934, 12.768], [-2.2, 6.758, 12.796], [2.429, 5.072, 12.797], [-0.263, 8.47, 12.866], [-3.068, 8.914, 12.822], [-2.833, 11.777, 12.906], [-6.789, 7.039, 12.86], [-2.36, 4.318, 14.483], [-2.63, 1.441, 14.61], [-5.287, 4.881, 14.631], [0.644, 3.93, 14.698], [0.171, 1.016, 14.743], [1.135, 6.821, 14.784], [-1.432, 10.262, 14.77], [-4.395, 10.597, 14.815], [-4.772, 7.766, 14.884], [-1.816, 7.309, 14.92], [2.722, 8.169, 16.612], [-3.924, 3.176, 16.534], [-6.472, 6.459, 16.606], [-0.607, 5.55, 16.582], [-3.08, 9.009, 16.65], [-6.856, 3.584, 16.59], [-1.061, 2.735, 16.533], [-3.549, 5.995, 16.563], [2.289, 5.19, 16.665], [-0.124, 8.614, 16.605], [0.21, 1.07, 18.458], [-2.276, 4.382, 18.455], [-4.77, 7.697, 18.477], [1.032, 6.896, 18.456], [-1.413, 10.264, 18.457], [-4.344, 10.674, 18.479], [-2.691, 1.524, 18.485], [-5.193, 4.808, 18.479], [0.626, 3.922, 18.504], [-1.862, 7.284, 18.451], [2.734, 8.136, 20.336], [-3.982, 3.165, 20.379], [-6.403, 6.426, 20.41], [-0.616, 5.655, 20.341], [-3.108, 8.983, 20.331], [-6.849, 3.581, 20.38], [-1.038, 2.717, 20.359], [-3.557, 6.04, 20.39], [2.322, 5.215, 20.321], [-0.189, 8.582, 20.328]]}}, {"contact_face": "(111)", "contact_strains_percent": [5.1, 1.1], "area_angstrom2": 87.1, "formula": "In40P44Pd52Sc19", "electron_barrier_eV": 0.29, "hole_barrier_eV": 1.04, "interface_energy_J_per_m2": 0.43, "k_mesh": [6, 2, 1], "largest_force_eV_per_angstrom": 0.091, "relaxation_settled": true, "thickest_mixed_layer_angstrom": 2.9, "contact_atoms": 71, "contact_atoms_over_3.6_angstrom_from_the_semiconductors": 30, "structure_from_the_learned_potential": {"lattice_angstrom": [[4.174, 4.174, 0.0], [-12.523, 8.349, 0.0], [4.33, -2.129, 37.353]], "species": ["Sc", "Sc", "Sc", "Pd", "Pd", "Pd", "Pd", "Pd", "Pd", "Pd", "Pd", "Pd", "P", "P", "Sc", "Pd", "Sc", "Pd", "Pd", "Pd", "Pd", "Sc", "Pd", "P", "P", "Pd", "Pd", "In", "In", "In", "In", "In", "P", "P", "P", "P", "P", "In", "In", "In", "In", "In", "P", "P", "P", "P", "P", "In", "In", "In", "In", "In", "P", "P", "P", "P", "P", "In", "In", "In", "In", "In", "P", "P", "P", "P", "P", "In", "In", "In", "In", "In", "P", "P", "P", "P", "P", "In", "In", "In", "In", "In", "P", "P", "P", "P", "P", "In", "In", "In", "In", "In", "P", "P", "P", "P", "P", "In", "In", "In", "In", "In", "Sc", "P", "P", "P", "Pd", "Pd", "Pd", "Pd", "Pd", "Pd", "Sc", "Pd", "Sc", "Pd", "Sc", "P", "P", "Pd", "Pd", "Pd", "Pd", "Pd", "Sc", "Pd", "Pd", "Pd", "Pd", "Sc", "Sc", "Pd", "Pd", "Pd", "Sc", "Sc", "Sc", "Pd", "Pd", "Pd", "Pd", "Pd", "Pd", "Pd", "Pd", "Pd", "Sc", "Sc", "Sc", "Pd", "Pd", "Pd", "Pd", "Pd", "Pd"], "cartesian_positions_angstrom": [[-2.986, 2.213, -15.22], [-9.847, 9.198, -15.054], [-4.173, 7.741, -15.181], [1.915, 3.58, -15.337], [-6.219, 5.7, -15.204], [-3.487, 4.97, -15.232], [-6.929, 8.556, -15.137], [-1.455, 7.072, -15.185], [-9.009, 6.464, -15.141], [-0.076, 1.544, -15.176], [-0.776, 4.225, -15.198], [-7.723, 11.285, -15.015], [3.281, 4.067, -13.551], [-8.15, 7.757, -13.2], [-6.228, 10.16, -12.977], [-1.894, 5.333, -13.002], [-4.796, 4.504, -13.032], [-3.462, 9.329, -12.899], [-1.552, 2.146, -12.892], [-5.835, 7.261, -12.792], [-11.499, 9.132, -12.642], [0.652, 3.751, -12.89], [-8.908, 10.33, -12.437], [-3.508, 6.995, -12.486], [0.262, 6.322, -12.156], [-9.345, 7.807, -11.168], [-5.03, 9.06, -10.732], [1.766, 2.054, -10.36], [-6.855, 6.278, -10.414], [-1.869, 6.224, -10.4], [-1.741, 2.119, -10.29], [-7.348, 10.459, -10.189], [-6.219, 4.17, -8.975], [-10.455, 8.319, -8.87], [2.071, 4.175, -8.884], [-6.343, 8.294, -8.874], [-2.06, 4.208, -8.854], [-0.043, -0.007, -7.363], [-4.164, 8.302, -7.468], [-8.412, 8.314, -7.313], [0.012, 4.228, -7.362], [-4.19, 4.209, -7.411], [0.003, 2.107, -5.919], [-8.347, 6.189, -5.922], [-8.353, 10.431, -5.894], [0.005, 6.307, -5.905], [-4.173, 6.27, -5.917], [-6.262, 10.436, -4.428], [-2.087, 6.262, -4.428], [-6.262, 6.262, -4.428], [2.087, 2.087, -4.428], [-2.087, 2.087, -4.428], [-10.436, 8.349, -2.952], [-6.262, 4.174, -2.952], [-6.262, 8.349, -2.952], [2.087, 4.174, -2.952], [-2.087, 4.174, -2.952], [-4.174, 8.349, -1.476], [0.0, 4.174, -1.476], [-4.174, 4.174, -1.476], [-8.349, 8.349, -1.476], [0.0, 0.0, -1.476], [-8.349, 6.262, 0.0], [0.0, 6.262, 0.0], [-4.174, 6.262, 0.0], [-8.349, 10.436, 0.0], [0.0, 2.087, 0.0], [-2.087, 6.262, 1.476], [2.087, 2.087, 1.476], [-2.087, 2.087, 1.476], [-6.262, 6.262, 1.476], [-6.262, 10.436, 1.476], [-6.262, 4.174, 2.952], [2.087, 4.174, 2.952], [-2.087, 4.174, 2.952], [-6.262, 8.349, 2.952], [-10.436, 8.349, 2.952], [0.0, 4.174, 4.428], [-8.349, 8.349, 4.428], [0.0, 0.0, 4.428], [-4.174, 4.174, 4.428], [-4.174, 8.349, 4.428], [-0.018, 6.26, 5.925], [-8.416, 10.444, 5.899], [0.118, 2.109, 5.917], [-4.225, 6.248, 5.905], [-8.354, 6.249, 5.909], [2.142, 2.079, 7.554], [-6.287, 6.291, 7.441], [-6.324, 10.355, 7.315], [-2.017, 2.091, 7.235], [-2.156, 6.311, 7.359], [-10.295, 8.186, 8.828], [-2.23, 8.344, 8.873], [-6.351, 8.377, 8.921], [-2.111, 4.13, 8.827], [2.252, 4.389, 8.96], [-0.064, 4.84, 10.218], [-4.333, 3.984, 10.294], [-4.299, 8.697, 10.463], [-8.293, 7.703, 10.538], [-12.095, 8.089, 10.571], [-1.66, 2.21, 10.705], [0.986, 2.408, 11.199], [-9.361, 10.231, 11.263], [-4.648, 6.256, 11.491], [0.167, 6.405, 12.319], [-0.417, 3.8, 12.856], [-7.441, 10.929, 13.046], [-6.676, 8.264, 13.069], [0.232, 1.126, 13.05], [-3.838, 7.715, 13.117], [-3.087, 4.856, 13.187], [-9.443, 8.818, 13.096], [-8.839, 6.185, 13.248], [-6.048, 5.601, 13.231], [2.371, 3.417, 13.337], [-1.966, 2.154, 13.548], [-1.535, 7.442, 13.626], [-6.245, 9.861, 15.381], [-8.298, 7.777, 15.4], [-1.969, 3.685, 15.411], [-9.002, 10.523, 15.398], [0.762, 2.93, 15.404], [0.058, 5.726, 15.282], [-2.715, 6.432, 15.456], [-3.45, 9.211, 15.451], [-4.76, 4.39, 15.491], [2.867, 5.009, 15.442], [-5.531, 7.176, 15.428], [-11.047, 8.412, 15.388], [-9.9, 7.291, 17.64], [-4.31, 5.97, 17.724], [1.238, 4.572, 17.63], [-7.837, 9.375, 17.676], [-2.237, 8.036, 17.802], [-0.832, 2.47, 17.728], [-8.491, 12.195, 17.618], [-7.086, 6.603, 17.666], [-1.496, 5.282, 17.657], [-10.605, 10.091, 17.64], [-5.031, 8.707, 17.69], [-3.601, 3.164, 17.661], [-6.648, 8.182, 19.898], [-1.014, 6.873, 19.973], [0.318, 1.273, 19.894], [-8.681, 6.18, 19.854], [-3.084, 4.792, 19.861], [2.45, 3.376, 19.809], [-9.452, 8.893, 19.903], [-3.86, 7.579, 20.023], [-2.444, 1.987, 19.921], [-7.373, 11.011, 19.856], [-5.928, 5.475, 20.016], [-0.328, 4.082, 19.904]]}, "structure_relaxed_in_r2scan": {"lattice_angstrom": [[4.174, 4.174, 0.0], [-12.523, 8.349, 0.0], [4.366, -2.148, 37.284]], "species": ["Sc", "Sc", "Sc", "Pd", "Pd", "Pd", "Pd", "Pd", "Pd", "Pd", "Pd", "Pd", "P", "P", "Sc", "Pd", "Sc", "Pd", "Pd", "Pd", "Pd", "Sc", "Pd", "P", "P", "Pd", "Pd", "In", "In", "In", "In", "In", "P", "P", "P", "P", "P", "In", "In", "In", "In", "In", "P", "P", "P", "P", "P", "In", "In", "In", "In", "In", "P", "P", "P", "P", "P", "In", "In", "In", "In", "In", "P", "P", "P", "P", "P", "In", "In", "In", "In", "In", "P", "P", "P", "P", "P", "In", "In", "In", "In", "In", "P", "P", "P", "P", "P", "In", "In", "In", "In", "In", "P", "P", "P", "P", "P", "In", "In", "In", "In", "In", "Sc", "P", "P", "P", "Pd", "Pd", "Pd", "Pd", "Pd", "Pd", "Sc", "Pd", "Sc", "Pd", "Sc", "P", "P", "Pd", "Pd", "Pd", "Pd", "Pd", "Sc", "Pd", "Pd", "Pd", "Pd", "Sc", "Sc", "Pd", "Pd", "Pd", "Sc", "Sc", "Sc", "Pd", "Pd", "Pd", "Pd", "Pd", "Pd", "Pd", "Pd", "Pd", "Sc", "Sc", "Sc", "Pd", "Pd", "Pd", "Pd", "Pd", "Pd"], "cartesian_positions_angstrom": [[-2.992, 2.232, -15.256], [-9.859, 9.186, -15.064], [-4.243, 7.81, -15.304], [1.911, 3.582, -15.281], [-6.252, 5.692, -15.191], [-3.532, 5.039, -15.145], [-6.987, 8.52, -15.088], [-1.544, 7.09, -15.087], [-9.055, 6.421, -15.112], [-0.057, 1.606, -15.111], [-0.807, 4.29, -15.157], [-7.747, 11.287, -14.952], [3.247, 4.2, -13.552], [-8.071, 7.554, -13.208], [-6.296, 10.108, -12.942], [-1.937, 5.15, -12.877], [-4.799, 4.358, -12.991], [-3.498, 9.313, -12.91], [-1.628, 2.227, -12.892], [-5.717, 7.215, -12.858], [-11.418, 8.977, -12.69], [0.668, 3.709, -12.86], [-8.998, 10.506, -12.422], [-3.387, 6.94, -12.769], [0.262, 6.215, -12.056], [-9.284, 7.864, -11.233], [-5.055, 9.072, -10.727], [1.718, 2.063, -10.369], [-6.898, 6.34, -10.447], [-1.826, 6.208, -10.38], [-1.513, 2.144, -10.27], [-7.366, 10.515, -10.188], [-6.252, 4.2, -9.02], [-10.44, 8.332, -8.875], [2.085, 4.195, -8.89], [-6.344, 8.314, -8.869], [-2.069, 4.201, -8.827], [-0.049, 0.006, -7.365], [-4.171, 8.306, -7.459], [-8.414, 8.329, -7.316], [0.027, 4.242, -7.365], [-4.207, 4.207, -7.427], [0.006, 2.116, -5.909], [-8.346, 6.207, -5.922], [-8.349, 10.442, -5.888], [-0.001, 6.318, -5.901], [-4.176, 6.264, -5.914], [-6.262, 10.436, -4.428], [-2.087, 6.262, -4.428], [-6.262, 6.262, -4.428], [2.087, 2.087, -4.428], [-2.087, 2.087, -4.428], [-10.436, 8.349, -2.952], [-6.262, 4.174, -2.952], [-6.262, 8.349, -2.952], [2.087, 4.174, -2.952], [-2.087, 4.174, -2.952], [-4.174, 8.349, -1.476], [0.0, 4.174, -1.476], [-4.174, 4.174, -1.476], [-8.349, 8.349, -1.476], [0.0, 0.0, -1.476], [-8.349, 6.262, 0.0], [0.0, 6.262, 0.0], [-4.174, 6.262, 0.0], [-8.349, 10.436, 0.0], [0.0, 2.087, 0.0], [-2.087, 6.262, 1.476], [2.087, 2.087, 1.476], [-2.087, 2.087, 1.476], [-6.262, 6.262, 1.476], [-6.262, 10.436, 1.476], [-6.262, 4.174, 2.952], [2.087, 4.174, 2.952], [-2.087, 4.174, 2.952], [-6.262, 8.349, 2.952], [-10.436, 8.349, 2.952], [0.0, 4.174, 4.428], [-8.349, 8.349, 4.428], [0.0, 0.0, 4.428], [-4.174, 4.174, 4.428], [-4.174, 8.349, 4.428], [-0.011, 6.262, 5.912], [-8.402, 10.445, 5.903], [0.138, 2.104, 5.91], [-4.208, 6.251, 5.895], [-8.347, 6.25, 5.906], [2.155, 2.098, 7.566], [-6.264, 6.272, 7.436], [-6.311, 10.371, 7.333], [-2.001, 2.098, 7.23], [-2.142, 6.327, 7.364], [-10.239, 8.207, 8.849], [-2.212, 8.346, 8.89], [-6.322, 8.358, 8.895], [-2.079, 4.141, 8.792], [2.285, 4.389, 8.957], [-0.054, 4.834, 10.224], [-4.282, 3.99, 10.281], [-4.309, 8.709, 10.486], [-8.221, 7.746, 10.576], [-12.034, 8.119, 10.614], [-1.656, 2.214, 10.727], [1.079, 2.451, 11.239], [-9.272, 10.234, 11.26], [-4.645, 6.258, 11.504], [0.152, 6.42, 12.322], [-0.49, 3.812, 12.828], [-7.491, 10.954, 13.062], [-6.737, 8.262, 13.075], [0.247, 1.172, 13.041], [-3.861, 7.722, 13.142], [-3.106, 4.868, 13.162], [-9.49, 8.837, 13.107], [-8.875, 6.206, 13.249], [-6.067, 5.6, 13.224], [2.327, 3.414, 13.361], [-1.964, 2.099, 13.523], [-1.548, 7.429, 13.618], [-6.267, 9.861, 15.373], [-8.311, 7.789, 15.392], [-2.001, 3.658, 15.375], [-9.024, 10.531, 15.42], [0.728, 2.904, 15.387], [0.05, 5.714, 15.332], [-2.754, 6.45, 15.425], [-3.49, 9.236, 15.446], [-4.813, 4.407, 15.458], [2.869, 5.007, 15.42], [-5.579, 7.194, 15.438], [-11.053, 8.408, 15.418], [-9.916, 7.289, 17.642], [-4.346, 5.968, 17.693], [1.218, 4.55, 17.594], [-7.849, 9.38, 17.669], [-2.283, 8.047, 17.757], [-0.868, 2.46, 17.697], [-8.511, 12.204, 17.634], [-7.107, 6.603, 17.658], [-1.536, 5.26, 17.605], [-10.638, 10.087, 17.652], [-5.052, 8.701, 17.678], [-3.647, 3.151, 17.611], [-6.648, 8.166, 19.895], [-1.068, 6.867, 19.905], [0.291, 1.279, 19.923], [-8.698, 6.156, 19.826], [-3.109, 4.756, 19.807], [2.432, 3.344, 19.801], [-9.444, 8.891, 19.909], [-3.866, 7.551, 20.007], [-2.453, 1.97, 19.869], [-7.366, 11.002, 19.862], [-5.941, 5.454, 20.001], [-0.351, 4.069, 19.857]]}}], "notes_on_the_results": {"notes": ["in cells 1, 2, 3 and 4 the two interfaces together are rich in the semiconductor's anions, as the search could choose among a face's endings and add atoms; a real contact with fewer to draw on could have another barrier", "at electron barriers under 0.09 eV the Fermi level is inside r²SCAN's own conduction band, whose electrons may hold the barrier up", "in 3 of its 4 cells the two crystals have mixed, so the interface isn't abrupt: the barrier there is that of the mixed layer found, and not of the contact's own crystal and face, and the interface energy includes the heat of that reaction, as far as this thin cell and short search let it go", "the search could add or remove atoms at the chemical potentials given, as if from a reservoir, and the interface energy includes what that gained; had the two crystals been their only source, with pure elements left over, the same cells would give 0.76 J/m², or less if those elements reacted in turn"]}, "run_times": ["structure search with the learned potential PET-MAD, 7 runs (124 to 202 atoms): 668 to 1,251 s each on 16 vCPUs (AMD EPYC).", "r²SCAN relaxation in our DFT code, 4 runs (124 to 155 atoms): 106 to 919 s each on 16 vCPUs (AMD EPYC, Intel Xeon).", "r²SCAN single point in our DFT code (124 atoms): 1,025 s on 16 vCPUs (Intel Xeon).", "r²SCAN single point in our DFT code, 2 runs (124 to 155 atoms): 110 to 221 s each on 16 vCPUs (AMD EPYC, Intel Xeon).", "r²SCAN single point in our DFT code (153 atoms): 235 s on 60 vCPUs (AMD EPYC)."]}